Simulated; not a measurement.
{"formula": "FePd2Ag", "space_group": "R3m", "property": "orbital make-up of the electronic states", "method": {"name": "r²SCAN, with Löwdin's projections of the states", "program": "our DFT code", "known_error": "In our tests on 61 crystals, our DFT code and VASP agreed within 0.05 eV on a centre and 1 point on a share nine times in ten, but another choice of orbitals often changes a share by 10 to 60% of itself, and typically moves a centre by 0.1 eV, or by 0.3 for an early metal's d and 0.7 for a metal's p."}, "notes": ["Our DFT code projects the states on free atoms' orbitals, made orthogonal by Löwdin's method, and our own script averages over energy, so counts and shares are approximate.", "A shell's centre is the mean energy of the middle 80% of its filled states, over all its element's atoms, and its marks are the means around their 10% and 90% points. Its count includes its share of the bonds, so a formally empty shell has one too.", "Energies are from the Fermi level, and states are counted down to −12 eV. A shell may have gaps between its marks, so its centre is a mean and needn't be a level. Weight in a distant band can pull a mark far out, and the centre too.", "Densities of states are of both spins, and are converged to about 5%, except beside narrow peaks and in dips. Those at the Fermi level are averaged over about 0.1 eV, so beside a steep edge they take in its tail.", "The rest of the states lies in shells that aren't named, such as most elements' outer s, or in no orbital, as between the atoms. Most metals' empty p shells aren't projected on, so their neighbours' counts and shares take in part of that weight.", "The remaining notes are on the crystal's structure and ground state.", "r²SCAN puts the magnetic metals Cr, Fe and Co too low in energy beside many of their compounds, so one that has been made can seem unstable, most of all where that element is among its competing phases.", "r²SCAN can give a metal moments that are too large, or that the real one lacks, and can choose the wrong order."], "caution": "The crystal's structure or ground state is in some doubt; see the notes after the results.", "structure": {"cell": {"a": 2.785, "c": 26.705}, "sites": [["Fe", "3a", 0, 0, 0], ["Pd", "3a", 0, 0, 0.4103], ["Pd", "3a", 0, 0, 0.5896], ["Ag", "3a", 0, 0, 0.1668]], "relaxed_in": "r²SCAN", "starting_structure": "a calculated one from the Alexandria database"}, "values": {"filled_shells": {"Fe 3d": {"electrons_per_atom": 6.5, "centre_eV": -3.47, "lower_mark_eV": -5.3, "upper_mark_eV": -0.9}, "Pd 4d": {"electrons_per_atom": 9.4, "centre_eV": -2.97, "lower_mark_eV": -5.1, "upper_mark_eV": -1.2}, "Ag 4d": {"electrons_per_atom": 9.9, "centre_eV": -4.75, "lower_mark_eV": -6.1, "upper_mark_eV": -2.9}}, "states_at_the_fermi_level_per_eV_per_atom": 0.55, "mean_states_per_eV_per_atom_in_ranges_from_the_fermi_level": {"−1.5 to 0 eV": 0.75, "−0.3 to 0 eV": 0.58, "0 to 0.3 eV": 0.61, "0 to 1.5 eV": 0.66}, "shares_at_the_fermi_level_percent": {"Fe 3d": 40, "Pd 4d": 31, "Ag 4d": 2, "the rest": 27}, "states_at_the_fermi_level_per_eV_per_atom_of_its_element": {"Fe 3d": 0.88, "Pd 4d": 0.34, "Ag 4d": 0.04}}, "ground_state": {"method": "r²SCAN", "program": "our DFT code", "energy_above_hull_meV_per_atom": 56, "magnetic_order": "ferromagnetic", "kind_of_order_is_decided_in_this_method": false}, "notes_on_the_results": {"notes": ["Within 1.5 eV of the Fermi level the density of states, per eV and atom and averaged over about 0.1 eV, is highest (1.47) at the lower end of that range. Within 1.5 eV of the Fermi level it is lowest (0.49) at the upper end of that range.", "The remaining notes are on the crystal's structure and ground state.", "The magnetic order is undecided, since the lowest states are too close to rank with confidence."]}, "run_times": {"this_property": ["Our DFT code, r²SCAN single point with density of states (4 atoms, 15×15×15 k-mesh, 27×27×27 k-mesh for the density of states, spin-polarised): 3.0 min on 16 vCPUs (Intel Xeon)."]}}